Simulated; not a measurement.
{"formula": "Al2S3", "space_group": "R-3c", "property": "lattice thermal conductivity", "of": {"temperature_K": 600}, "method": {"name": "the phonons' Boltzmann equation with three-phonon, four-phonon and isotope scattering, and wave-like tunnelling between branches, on forces from r²SCAN", "program": "The DFT code, phono3py 4.13 and FourPhonon 1.3, with our own scripts for the force constants", "known_error": "In our test of r²SCAN near 300 K on 44 crystals that are bonded in three dimensions, it lay typically 13% above single crystals' measured values and 50% above polycrystals', and one in ten was off by a factor of 2."}, "notes": ["The conductivity is a mean over directions, for the perfect lattice as it is at 0 K, whether or not that survives to this temperature.", "The force constants were fitted to the forces in 96 randomly displaced supercells, with Born charges found by perturbation theory with r²SCAN.", "The strongest bonds set the cubic forces' share, which says little of a loosely held atom.", "The carriers' medians are weighted by the heat that each mode carries, and that of the free path needn't be the product of the other two. These medians follow whichever modes still carry the heat, so more scattering can raise them.", "Branches are counted from the lowest at each wavevector.", "The phonons' mesh has 1,089 wavevectors, and a listed mode's share of the heat is that of all its equivalent wavevectors together. The modes nearest Γ also stand for the longer waves that the mesh misses, so their shares, and those of the lowest frequencies, depend on the mesh.", "Tunnelling between branches is in the conductivity, and is left out of the shares of the heat and of the medians.", "The grains' walls are taken to scatter every phonon. The values by axis within one grain have the bulk crystal's tunnelling.", "Wavevectors q are in the reciprocal axes of the conventional cell.", "The remaining notes are on the crystal's structure and ground state.", "A real form can lie above another if it is made at high pressure or temperature. DFT can also misrank two forms, as r²SCAN puts rutile above anatase, and hcp Co above bcc.", "The gap in r²SCAN is typically 20 to 30% too narrow, by our tests."], "caution": "The crystal's structure or ground state is in some doubt; see the notes after the results.", "values": {"conductivity_W_per_m_K": 5.2, "conductivity_by_axis_W_per_m_K": {"a": 4.7, "b": 4.7, "c": 6.2}, "isotopically_pure_conductivity_W_per_m_K": 5.2, "conductivity_in_100_nm_grains_W_per_m_K": 4.3, "conductivity_by_axis_within_one_100_nm_grain_W_per_m_K": {"a": 4.0, "b": 4.0, "c": 5.1}, "frequency_below_which_heat_is_carried_in_100_nm_grains_cm-1": {"50%": 132, "90%": 289}, "percent_of_heat_by_the_lowest_three_branches_in_100_nm_grains": 59, "lattice_thermal_diffusivity_mm2_per_s": 2.2, "isochoric_heat_capacity_MJ_per_m3_K": 2.31, "heat_carriers": {"median_free_path_nm": 9.2, "median_speed_km_per_s": 3.9, "median_lifetime_ps": 2.1, "percent_of_heat_capacity_that_carries_half_the_heat": 2.1}, "frequency_below_which_heat_is_carried_cm-1": {"50%": 116, "90%": 277}, "percent_of_heat_by_frequency_cm-1": {"0 to 50": 15, "50 to 100": 26, "100 to 150": 22, "150 to 200": 12, "200 to 250": 9, "250 to 300": 9, "300 to 350": 4, "over 350": 3}, "percent_of_heat_by_branch": {"1": 15, "2": 26, "3": 25, "4": 4, "5": 1, "6": 2, "7 to 30": 27}, "modes_that_carry_the_most_heat": [{"branch": 3, "at": "q = (0, 0, 1/3)", "equivalent_wavevectors": 2, "frequency_cm-1": 56, "speed_km_per_s": 8.1, "lifetime_ps": 29, "percent_of_heat": 4.1}, {"branch": 3, "at": "q = (1/11, 0, 0)", "equivalent_wavevectors": 6, "frequency_cm-1": 47, "speed_km_per_s": 8.0, "lifetime_ps": 13, "percent_of_heat": 4.1}, {"branch": 2, "at": "q = (1/11, 0, 1/3)", "equivalent_wavevectors": 6, "frequency_cm-1": 43, "speed_km_per_s": 4.7, "lifetime_ps": 27, "percent_of_heat": 3.0}, {"branch": 2, "at": "q = (0, 1/11, 1/3)", "equivalent_wavevectors": 6, "frequency_cm-1": 43, "speed_km_per_s": 4.7, "lifetime_ps": 20, "percent_of_heat": 2.1}, {"branch": 2, "at": "q = (1/11, 0, 0)", "equivalent_wavevectors": 6, "frequency_cm-1": 27, "speed_km_per_s": 4.6, "lifetime_ps": 19, "percent_of_heat": 1.9}, {"branch": 3, "at": "q = (1/11, 0, 1/3)", "equivalent_wavevectors": 6, "frequency_cm-1": 70, "speed_km_per_s": 7.6, "lifetime_ps": 6.0, "percent_of_heat": 1.7}, {"branch": 2, "at": "q = (1/11, 1/11, 1/3)", "equivalent_wavevectors": 12, "frequency_cm-1": 57, "speed_km_per_s": 4.4, "lifetime_ps": 10, "percent_of_heat": 1.6}, {"branch": 3, "at": "q = (0, 1/11, 1/3)", "equivalent_wavevectors": 6, "frequency_cm-1": 70, "speed_km_per_s": 7.6, "lifetime_ps": 4.6, "percent_of_heat": 1.3}], "heat_capacity_weighted_anharmonic_linewidth_percent_of_frequency": 2.7, "cubic_forces_at_classical_thermal_displacements_percent_of_harmonic": 21, "four_phonon_percent_of_heat_carrying_phonons_scattering": 10, "tunnelling_percent_of_conductivity": 13}, "structure": {"cell": {"a": 6.04, "c": 16.372}, "sites": [["Al", "12c", 0, 0, 0.1514], ["S", "18e", 0.3066, 0, 0.25]], "relaxed_in": "r²SCAN", "starting_structure": "a calculated one from the Materials Project"}, "ground_state": {"method": "r²SCAN", "program": "dft", "energy_above_hull_meV_per_atom": 38, "magnetic_order": "none"}, "notes_on_the_results": {"notes": ["The conductivity would be 11% higher without four-phonon scattering, and 1% higher in the relaxation-time approximation.", "Our own correction for the longest sound waves, which phono3py's mesh samples poorly, gives 8% of the conductivity.", "Tunnelling isn't calculated again for the mean values without four-phonon scattering, with one isotope of each element and in grains, but is held at 0.70 W/(m K).", "By the fitted force constants, the lowest optical mode at Γ is 175 cm⁻¹, with 72% of its kinetic energy on Al and 28% on S; and the lowest mode of the waves that double the cell, at q = (0, 1/2, 1), is 119 cm⁻¹, with 59% of its kinetic energy on S and 41% on Al.", "A separate calculation of its harmonic spectrum, by frozen waves, found no imaginary mode at its own wavevectors.", "The remaining notes are on the crystal's structure and ground state.", "The crystal lies 38 meV per atom above another structure of this formula, one from the Materials Project in space group I4_1/amd."]}, "run_times": {"this_property": ["Drawing of randomly displaced supercells: 2 s on 4 vCPUs (AMD EPYC).", "r²SCAN single point, 70 runs: from 6 s (40 atoms, 12 k-points) to 21 s (50 atoms, 3×3×3 k-mesh) on 16 vCPUs (AMD EPYC), summing to 12 min.", "r²SCAN single point, 30 runs: from 10 s (30 atoms, 12 k-points) to 24 s (50 atoms, 6 k-points) on 4 vCPUs (AMD EPYC), summing to 8.4 min.", "r²SCAN DFPT permittivity and Born charges with their ground state (10 atoms, 4×4×4 k-mesh, further k-points of its own for the field's response): 34 s on 4 vCPUs (AMD EPYC).", "phono3py and FourPhonon, phonon Boltzmann transport with three-phonon scattering and randomly sampled four-phonon processes, after a fit of force constants to given forces (10 atoms, 1,089 three-phonon q-points): 4.0 min on 16 vCPUs (AMD EPYC).", "Together these used 4.7 vCPU-hours."]}}